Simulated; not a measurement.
{"formula": "C8H13Br2NO4", "space_group": "P2_1", "property": "band gap under pressure", "method": {"name": "r²SCAN+rVV10, from cells of slightly less and more volume with the shape and atoms relaxed, at 0 K", "program": "dft", "known_error": "In our tests of r²SCAN on nine mostly stiff crystals without moments, the gap's dE/d ln V was on average 1.0 eV from the measured one and its dE/dP 7 meV per GPa, though a soft crystal's error per GPa can be many times that."}, "notes": ["Its molecules, chains or layers are only weakly bound to one another, so the modulus, and any slope per GPa, is rough.", "The remaining notes are on the crystal's structure and ground state.", "In a crystal of molecules, the gap in r²SCAN+rVV10 was typically 35 to 45% narrower than by G₀W₀ in our tests."], "values": {"gap_slope_with_pressure_meV_per_GPa": -119, "gap_slope_with_log_volume_eV": 1.38, "least_direct_gap_slope_with_log_volume_eV": 1.35, "hydrostatic_bulk_modulus_GPa": 11.6}, "structure": {"cell": {"a": 6.125, "b": 9.231, "c": 9.805, "beta": 90.57}, "sites": [["C", "2a", 0.1283, 0.0072, 0.1944], ["C", "2a", 0.1465, 0.8585, 0.1304], ["C", "2a", 0.2084, 0.5, 0.3919], ["C", "2a", 0.2351, 0.6521, 0.4473], ["C", "2a", 0.2462, 0.7454, 0.2258], ["C", "2a", 0.2532, 0.8599, 0.9923], ["C", "2a", 0.305, 0.4955, 0.2495], ["C", "2a", 0.3072, 0.3865, 0.4859], ["H", "2a", 0.0524, 1.0047, 0.2939], ["H", "2a", 0.0475, 0.0826, 0.1253], ["H", "2a", 0.1516, 0.6673, 0.5435], ["H", "2a", 0.1726, 0.9387, 0.9262], ["H", "2a", 0.2366, 0.3919, 0.5876], ["H", "2a", 0.2462, 0.7535, 0.945], ["H", "2a", 0.2689, 0.394, 0.1977], ["H", "2a", 0.2796, 0.2786, 0.4444], ["H", "2a", 0.4106, 0.6694, 0.4637], ["H", "2a", 0.4245, 0.8912, 1.0042], ["H", "2a", 0.4231, 0.7673, 0.2368], ["H", "2a", 0.4824, 0.4069, 0.4942], ["H", "2a", 0.4829, 0.5074, 0.2608], ["O", "2a", 0.089, 0.8618, 0.6913], ["O", "2a", 0.1485, 0.7564, 0.3545], ["O", "2a", 0.1655, 0.0361, 0.5532], ["O", "2a", 0.2159, 0.6081, 0.1671], ["N", "2a", 0.037, 0.9645, 0.6195], ["Br", "2a", 0.1668, 0.3019, 0.8993], ["Br", "2a", 0.4204, 0.0919, 0.2272]], "relaxed_in": "r²SCAN+rVV10", "starting_structure": "a measured one from the Crystallography Open Database"}, "ground_state": {"method": "r²SCAN+rVV10", "program": "dft", "energy_above_hull_meV_per_atom": 364, "band_gap_eV": 3.4, "magnetic_order": "none"}, "notes_on_the_results": {"notes": ["With 2% less and more volume (steps of 0.02 in ln V), and the shape and atoms relaxed, the pressure changes by +0.25 and −0.21 GPa, which is a bulk modulus of 11.6 GPa. Each 1% of volume changes a by 0.41%, b by 0.18% and c by 0.41%, and the angles too.", "The r²SCAN+rVV10 gap changes by −28 meV when squeezed and by +27 meV when stretched, so dE/d ln V is 1.38 eV and dE/dP is −119.1 meV per GPa.", "The least direct gap changes by −27 meV when squeezed and by +27 meV when stretched, so its dE/d ln V is 1.35 eV and its dE/dP is −116.9 meV per GPa.", "The remaining notes are on the crystal's structure and ground state.", "Its volume ends 7% smaller than in the measured structure from which it began. The calculation leaves out thermal and zero-point expansion."]}, "run_times": {"this_property": ["r²SCAN+rVV10 relaxation in a fixed cell, 9 runs (56 atoms, 72 k-points): from 31 s (1 step) to 2.3 min (8 steps) on 16 vCPUs (Intel Xeon), summing to 12 min.", "r²SCAN+rVV10 single point with band energies, 3 runs (56 atoms, 16 k-points, bands at 29 k-points): 23 to 25 s each on 16 vCPUs (Intel Xeon), summing to 72 s.", "Together these used 3.6 vCPU-hours."]}}